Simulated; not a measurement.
{"formula": "Zr3Pd4", "space_group": "R-3", "property": "surface energy and work function", "of": {"face": "(1 1 -2 0)", "terminations": ["2 Pd, with Zr at 0.82 Å beneath it as cut", "Zr, with Pd at 0.19 Å beneath it as cut"]}, "method": {"name": "r²SCAN on a slab", "program": "dft", "known_error": "In our r²SCAN tests, work functions were 0.2 eV too low on average and up to 0.7 (37 faces of 16 crystals), and five elements' mean surface energies within 21% of measurement; compounds' are untested."}, "notes": ["The surface stress is rough: in our test on one face of a metal, it went from 0.8 to 1.9 N/m with the mesh and the thickness.", "The slab's two sides differ, so its energy and stress are their means, and any pair of numbers is in the order of the terminations.", "The slab is bare and stoichiometric. A learned potential (PET-OMat) chose its cut and starting positions, from which r²SCAN relaxed it, with its middle held. A reconstruction may have been missed, and no other thickness was tried."], "structure": {"cell": {"a": 12.562, "c": 5.549}, "sites": [["Zr", "18f", 0.0426, 0.2164, 0.2236], ["Pd", "3a", 0, 0, 0], ["Pd", "3b", 0, 0, 0.5], ["Pd", "18f", 0.054, 0.2695, 0.7078]], "relaxed_in": "r²SCAN", "starting_structure": "a calculated one from the Materials Project", "slab": {"atoms": 28, "thickness_A": 12.6, "surface_cell": {"a": 5.55, "b": 7.48, "gamma": 75.7}}}, "values": {"mean_surface_energy_J_per_m2": 1.65, "work_function_eV": [4.24, 3.61], "mean_tensile_surface_stress_averaged_over_directions_N_per_m": 1.4, "outer_atoms_move_out_from_slab_middle_A": [{"Pd": {"least": -0.33, "greatest": -0.12}}, {"Zr": -0.19}]}, "ground_state": {"method": "r²SCAN", "program": "dft", "energy_above_hull_meV_per_atom": 19, "magnetic_order": "none"}, "notes_on_the_results": {"notes": ["The cut breaks 29.8 Zr–Pd (2.79 to 3.07 Å), 9.9 Pd–Pd (2.83 to 3.31 Å) and 7.5 Zr–Zr (3.27 to 3.52 Å) bonds per nm², for the two new faces together.", "Another cut of this face gives 1.64 J/m²."]}, "run_times": {"this_property": ["The learned potential PET-OMat, first guess at the structure, which DFT may not use (14 atoms): 8 s on 4 vCPUs (AMD EPYC).", "The learned potential PET-OMat, screening and relaxations of candidate slabs, 3 runs (at most 112 atoms): from 67 s (1 face) to 5.9 min (13 faces) on 16 vCPUs (AMD EPYC), summing to 8.9 min.", "r²SCAN relaxation in a fixed cell, 6 runs (cell with vacuum): from 95 s (28 atoms, 35 k-points, 4 steps) to 6.1 min (84 atoms, 15 k-points, 7 steps) on 16 vCPUs, summing to 25 min.", "r²SCAN single point, 11 runs: from 39 s (14 atoms, 840 k-points) to 4.2 min (84 atoms, 32 k-points, cell with vacuum) on 16 vCPUs, summing to 23 min.", "Together these used 15 vCPU-hours.", "These runs were for 6 cuts of its faces together."]}}